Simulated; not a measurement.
{"subject": "A step of wet etching: the Si–O bond of Si(OSiH₃)₂(SiH₃)–OSiH₃, attacked in water by water, with 3 further water molecules", "context": "The cluster is a free molecule that stands for one site of silicon's native oxide, with no lattice to hold it. The etchant is met in rinses and every aqueous bath. Clusters and etchants are crossed systematically, so this needn't be a workable etch, and one step's rate isn't a film's etch rate.", "cluster_smiles": "[SiH3]O[Si:1]([SiH3])(O[SiH3])[O:2][SiH3]", "etchant_smiles": "[OH2:3]", "numbered_atoms": "1 is the centre, 2 leaves it, and 3 or an atom like it attacks. Protons on N, O, S and halogens are free to move, so the names are of the starting forms.", "total_charge": 0, "method": {"search": "A learned potential (OrbMol-v2), with a correction for the solvent that we fitted to DFT, searched at random for the complexes, intermediates and saddles, with protons passing directly or by way of the other molecules. It kept only paths on which the named etchant breaks the named bond, though a water may bind the centre too, and which leave the cluster's other bonds whole. So an attack by another of the molecules, on another bond or on a capping group may be faster. Most of that search ran on a quicker network that we taught to copy the potential, which then refined the lowest. All structures are closed shells, so no path by way of radicals, or of the solid's own electrons and holes, was searched.", "structures_and_vibrations": "B3LYP-D4 in PySCF, in a C-PCM continuum of water with SMD's radii (but at least 2 Å for metals), then converged the lowest candidates, followed each saddle downhill to both its ends by relaxations in short steps, and gave the vibrations, by differences of its forces. Its basis is def2-SVP on H to F, and def2-TZVP on heavier atoms without the main groups' f functions, with diffuse functions on N, chalcogens and halogens. Every structure, vibration and energy here is from DFT or beyond. ", "energies": "Final energies are single points by PySCF, in the def2-TZVPD basis with density fitting, in SMD's continuum of water at 25 °C, with SMD18's radii for Br and I and at least 2 Å for each metal. Elements past Kr have def2's scalar-relativistic core potentials, and there is no other relativity, no spin–orbit coupling and no counterpoise correction. The second continuum is C-PCM, with 1.2 times the van der Waals radii (1.32 Å for H, and at least 2.4 Å for metals) and no surface tensions. The values in a vacuum are on the same structures. There most ions with two or more negative charges don't bind their last electrons, which only the basis holds in. CCSD(T) is a composite estimate of its basis limit in a vacuum, with ωB97M-V's solvation energy added: Hartree–Fock in quadruple zeta, MP2's correlation extrapolated from triple and quadruple zeta (both by PySCF), and Psi4's DLPNO-CCSD(T) less its local MP2 in triple zeta, with its normal cut-offs, but for a tight one on pairs and looser ones on triples. The bases are jun-cc-pV(n+d)Z for H, B to F and Al to Cl, cc-pwCVnZ for the d block, and aug-cc-pwCVnZ less its highest diffuse shell for the heavier p block, with core potentials from Cu on. The d block's outer cores and the heavier p block's d shells are correlated, and other cores are frozen. On 14 small reactions of ours, the local approximation was 0.014 eV (0.6% of their mean size) from canonical CCSD(T) on average, and at most 0.04 eV (3%), and bound every complex a little too weakly.", "charges_and_bond_orders": "Charges, Wiberg's bond orders (both in intrinsic atomic orbitals) and frontier levels are ωB97M-V's in SMD. Atoms are numbered by their lines in that point's own structure, and angles are in degrees.", "free_energies": "A free energy adds to each method's energy the zero-point and thermal terms of a rigid rotor and harmonic oscillator, with Grimme's free-rotor entropy for soft modes, at 1 mol/L. Each state is the lowest arrangement that was found for it, with no symmetry number or entropy of conformers, so values are for one bond. Changes of conformer and of hydrogen bonds, the moves of protons away from an intermediate's centre or within the reactants' and products' complexes, and a metal's uptake of water are all taken to be fast.", "barriers_and_rates": "The barrier is the largest rise in free energy along the path, from the separate reactants, their complex, or any intermediate that is reached before that rise's top. B3LYP-D4, with estimated thermal terms, judges which minima off the path are so reached. But where such a minimum seemed deep enough to raise the barrier, and its way in lay within about 30 kJ/mol of that top, ωB97M-V at 25 °C settles it for all methods. Every method's barrier is along the path that is lowest by ωB97M-V, which needn't be its own lowest. Rates are Eyring's, with no tunnelling or recrossing. The continuum is that of pure water at 25 °C at every temperature, which is a rough stand-in for a hot or concentrated bath, and its own entropy is counted in the energy. Bringing molecules together costs a gas's entropy here, so a barrier from the separate reactants probably grows too fast with temperature, by roughly 15 kJ/mol in 100 K, and these rates give no reliable activation energy."}, "known_errors": "These calculations missed their check against measurements, in every method. On 31 measured rates of molecules in water, ωB97M-V's barriers are 13 kJ/mol (17%) off on average, which is over a hundredfold in rate. It orders 49 of 53 clearly different pairs of molecules' rates rightly, but its differences are about as far off as the measured ones are large. Against 19 etch rates of Si, Ge and their compounds, each taken as one site's barrier, it's 27 kJ/mol (30%) off, and orders only 16 of 21 clear pairs rightly, so it doesn't predict selectivities. Its 22 activation energies are 30 kJ/mol (51%) too low on average. No molecule tested an oxidation, fluoride's attack on Si, or any bond of Si or Ge but Si–O, and nothing tested HfO₂, ZrO₂, a low-k film or any III–V compound but AlN. For Si–O bonds, ωB97M-V's barriers are 13 kJ/mol (19%) too high on average for four methylsiloxanes with H₃O⁺ and OH⁻, but 30 (30%) too low against six etch rates of silica. In our own tests, three new searches in place of the one, with an earlier and less thorough way of following them up, moved 102 barriers by 4 kJ/mol (6%) on average, 13 of them by over 10, and by at most 26. Converging and vibrating the structures again in a triple-zeta basis on every atom moved 21 smaller cases' barriers by 1.2 kJ/mol (1.4%) on average, and by at most 4. The forces leave out the grid's response. Adding it, on a finer grid, moved 34 structures' free energies by 0.3 kJ/mol on average (0.4% of a typical barrier), and by at most 3.", "separate_reactants": {"about": "The zero of every level is the cluster alone at 1 mol/L, and the etchant together with its waters at 13.8 mol/L, which is pure water's 55.3 shared among such clusters, each in the continuum.", "cluster": {"centre": "Si3", "centre's_charge": 1.52, "centre's_neighbours": [{"atoms": "Si3–O7", "group": "O(Si), which leaves", "length_ang": 1.635, "bond_order": 0.73, "charge": -1.01, "hydrogen_bonds_accepted": 0}, {"atoms": "Si3–O2", "group": "O(Si)", "length_ang": 1.635, "bond_order": 0.73, "charge": -1.01, "hydrogen_bonds_accepted": 0, "angle_from_the_leaving_atom": 109}, {"atoms": "Si3–Si4", "group": "SiH₃", "length_ang": 2.328, "bond_order": 0.92, "charge": 0.35, "angle_from_the_leaving_atom": 110}, {"atoms": "Si3–O5", "group": "O(Si)", "length_ang": 1.635, "bond_order": 0.73, "charge": -1.01, "hydrogen_bonds_accepted": 0, "angle_from_the_leaving_atom": 109}], "highest_filled_eV": -10.285, "lowest_empty_eV": 0.799, "imaginary_modes_counted_as_real_per_cm": ["11i"]}, "etchant_with_its_waters": {"molecules": "4 H₂O", "highest_filled_eV": -11.552}}, "mechanism": "associative: the centre takes a new group, and the bond breaks afterwards", "lowest_path_found": [{"point": "the reactants' complex", "molecules": "Si₅H₁₂O₃ + 4 H₂O", "free_energy_at_25_C_kJ_per_mol": {"ωB97M-V": 28.6, "PBE0-D3(BJ)": 26.7, "r²SCAN-D4": 25.3, "LC-ωPBE-D3(BJ)": 27.9, "ωB97M-V in C-PCM": 37.4}, "energy_without_thermal_terms_by_ωB97M-V_kJ_per_mol": -25.9, "centre": "Si3", "centre's_charge": 1.52, "centre's_neighbours": [{"atoms": "Si3–O7", "group": "O(Si), which leaves", "length_ang": 1.621, "bond_order": 0.75, "charge": -1.0, "hydrogen_bonds_accepted": 0}, {"atoms": "Si3–O2", "group": "O(Si)", "length_ang": 1.64, "bond_order": 0.72, "charge": -1.0, "hydrogen_bonds_accepted": 1, "angle_from_the_leaving_atom": 107}, {"atoms": "Si3–Si4", "group": "SiH₃", "length_ang": 2.336, "bond_order": 0.9, "charge": 0.32, "angle_from_the_leaving_atom": 110}, {"atoms": "Si3–O5", "group": "O(Si)", "length_ang": 1.641, "bond_order": 0.71, "charge": -1.0, "hydrogen_bonds_accepted": 1, "angle_from_the_leaving_atom": 110}]}, {"point": "saddle 1", "what": "Between the two ends of its descents, Si3–O9 forms, H28 moves from O11 to O10 and H30 moves from O9 to O11.", "unstable_mode_per_cm": "624i", "that_mode_mostly_changes": ["O11–H28", "O10–H28"], "free_energy_at_25_C_kJ_per_mol": {"ωB97M-V": 96.6, "PBE0-D3(BJ)": 91.2, "r²SCAN-D4": 81.8, "LC-ωPBE-D3(BJ)": 94.5, "ωB97M-V in C-PCM": 107.4}, "energy_without_thermal_terms_by_ωB97M-V_kJ_per_mol": 30.7, "centre": "Si3", "centre's_charge": 1.49, "centre's_neighbours": [{"atoms": "Si3–O7", "group": "O(Si), which leaves", "length_ang": 1.701, "bond_order": 0.63, "charge": -0.99, "hydrogen_bonds_accepted": 1}, {"atoms": "Si3–O2", "group": "O(Si)", "length_ang": 1.782, "bond_order": 0.51, "charge": -1.03, "hydrogen_bonds_accepted": 0, "angle_from_the_leaving_atom": 91}, {"atoms": "Si3–Si4", "group": "SiH₃", "length_ang": 2.354, "bond_order": 0.87, "charge": 0.28, "angle_from_the_leaving_atom": 124}, {"atoms": "Si3–O5", "group": "O(Si)", "length_ang": 1.704, "bond_order": 0.65, "charge": -0.99, "hydrogen_bonds_accepted": 1, "angle_from_the_leaving_atom": 114}, {"atoms": "Si3–O9", "group": "OH", "length_ang": 1.807, "bond_order": 0.52, "charge": -0.86, "hydrogen_bonds_accepted": 1, "angle_from_the_leaving_atom": 88}], "other_changing_bonds": [{"atoms": "O9–H30", "length_ang": 1.505, "bond_order": 0.2}, {"atoms": "O10–H28", "length_ang": 1.204, "bond_order": 0.42}, {"atoms": "O11–H28", "length_ang": 1.216, "bond_order": 0.41}, {"atoms": "O11–H30", "length_ang": 1.039, "bond_order": 0.63}]}, {"point": "intermediate 1", "what": "an adduct", "molecules": "Si₅H₁₃O₄⁻ + H₃O⁺ + 2 H₂O", "free_energy_at_25_C_kJ_per_mol": {"ωB97M-V": 80.8, "PBE0-D3(BJ)": 79.1, "r²SCAN-D4": 71.8, "LC-ωPBE-D3(BJ)": 80.7, "ωB97M-V in C-PCM": 93.2}, "energy_without_thermal_terms_by_ωB97M-V_kJ_per_mol": 17.7, "centre": "Si3", "centre's_charge": 1.5, "centre's_neighbours": [{"atoms": "Si3–O7", "group": "O(Si), which leaves", "length_ang": 1.87, "bond_order": 0.44, "charge": -0.98, "hydrogen_bonds_accepted": 1}, {"atoms": "Si3–O2", "group": "O(Si)", "length_ang": 1.758, "bond_order": 0.54, "charge": -1.03, "hydrogen_bonds_accepted": 0, "angle_from_the_leaving_atom": 179}, {"atoms": "Si3–Si4", "group": "SiH₃", "length_ang": 2.349, "bond_order": 0.86, "charge": 0.28, "angle_from_the_leaving_atom": 92}, {"atoms": "Si3–O5", "group": "O(Si)", "length_ang": 1.677, "bond_order": 0.67, "charge": -1.0, "hydrogen_bonds_accepted": 0, "angle_from_the_leaving_atom": 88}, {"atoms": "Si3–O11", "group": "OH", "length_ang": 1.699, "bond_order": 0.67, "charge": -0.87, "hydrogen_bonds_accepted": 1, "angle_from_the_leaving_atom": 88}]}, {"point": "saddle 2", "what": "Between the two ends of its descents, Si3–O7 breaks and H26 moves from O9 to O7.", "unstable_mode_per_cm": "463i", "that_mode_mostly_changes": ["O7–H26", "O9–H26"], "free_energy_at_25_C_kJ_per_mol": {"ωB97M-V": 73.4, "PBE0-D3(BJ)": 71.1, "r²SCAN-D4": 63.8, "LC-ωPBE-D3(BJ)": 72.2, "ωB97M-V in C-PCM": 82.4}, "energy_without_thermal_terms_by_ωB97M-V_kJ_per_mol": 20.1, "note": "By ωB97M-V, with the thermal terms, it lies under a neighbouring minimum, and so is no barrier from that side.", "centre": "Si3", "centre's_charge": 1.5, "centre's_neighbours": [{"atoms": "Si3–O7", "group": "O(Si), which leaves", "length_ang": 1.947, "bond_order": 0.38, "charge": -0.94, "hydrogen_bonds_accepted": 1}, {"atoms": "Si3–O2", "group": "O(Si)", "length_ang": 1.738, "bond_order": 0.56, "charge": -1.03, "hydrogen_bonds_accepted": 0, "angle_from_the_leaving_atom": 179}, {"atoms": "Si3–Si4", "group": "SiH₃", "length_ang": 2.345, "bond_order": 0.88, "charge": 0.29, "angle_from_the_leaving_atom": 90}, {"atoms": "Si3–O5", "group": "O(Si)", "length_ang": 1.671, "bond_order": 0.67, "charge": -1.0, "hydrogen_bonds_accepted": 0, "angle_from_the_leaving_atom": 86}, {"atoms": "Si3–O11", "group": "OH", "length_ang": 1.691, "bond_order": 0.69, "charge": -0.87, "hydrogen_bonds_accepted": 1, "angle_from_the_leaving_atom": 87}], "other_changing_bonds": [{"atoms": "O7–H26", "length_ang": 1.262, "bond_order": 0.37}, {"atoms": "O9–H26", "length_ang": 1.162, "bond_order": 0.47}]}, {"point": "the products' complex", "molecules": "Si₄H₁₀O₃ + SiH₄O + 3 H₂O", "free_energy_at_25_C_kJ_per_mol": {"ωB97M-V": 34.2, "PBE0-D3(BJ)": 29.4, "r²SCAN-D4": 27.8, "LC-ωPBE-D3(BJ)": 32.7, "ωB97M-V in C-PCM": 36.9}, "energy_without_thermal_terms_by_ωB97M-V_kJ_per_mol": -21.1, "centre": "Si3", "centre's_charge": 1.53, "centre's_neighbours": [{"atoms": "Si3–O7", "group": "OH(Si), which leaves", "length_ang": 3.89, "bond_order": 0, "charge": -0.9, "hydrogen_bonds_accepted": 1}, {"atoms": "Si3–O2", "group": "O(Si)", "length_ang": 1.632, "bond_order": 0.72, "charge": -1.01, "hydrogen_bonds_accepted": 0}, {"atoms": "Si3–Si4", "group": "SiH₃", "length_ang": 2.338, "bond_order": 0.9, "charge": 0.31}, {"atoms": "Si3–O5", "group": "O(Si)", "length_ang": 1.633, "bond_order": 0.73, "charge": -1.01, "hydrogen_bonds_accepted": 0}, {"atoms": "Si3–O10", "group": "OH", "length_ang": 1.641, "bond_order": 0.76, "charge": -0.91, "hydrogen_bonds_accepted": 1}]}], "barrier": {"at_25_C_kJ_per_mol": {"ωB97M-V": 96.6, "PBE0-D3(BJ)": 91.2, "r²SCAN-D4": 81.8, "LC-ωPBE-D3(BJ)": 94.5, "ωB97M-V in C-PCM": 107.4}, "range_over_the_methods_kJ_per_mol": 25.6, "that_range_as_percent_of_ωB97M-V's_barrier": 27, "by_ωB97M-V_it_runs": "from the separate reactants to saddle 1", "its_parts_by_ωB97M-V_kJ_per_mol": {"energy_in_a_vacuum": 42.1, "the_continuum": -11.3, "zero_point_energy": 5.6, "thermal_enthalpy": -8.3, "minus_T_times_entropy": 68.6}, "the_same_rise_by_the_structures'_B3LYP-D4_kJ_per_mol": 104.1}, "rates": [{"celsius": 25, "barrier_by_ωB97M-V_kJ_per_mol": 96.6, "log10_of_the_rate_per_second_in_pure_water": {"ωB97M-V": -4.1, "PBE0-D3(BJ)": -3.2, "r²SCAN-D4": -1.5, "LC-ωPBE-D3(BJ)": -3.8, "ωB97M-V in C-PCM": -6.0}}, {"celsius": 80, "barrier_by_ωB97M-V_kJ_per_mol": 108.5, "log10_of_the_rate_per_second_in_pure_water": {"ωB97M-V": -3.2, "PBE0-D3(BJ)": -2.4, "r²SCAN-D4": -1.0, "LC-ωPBE-D3(BJ)": -2.9, "ωB97M-V in C-PCM": -4.8}}, {"celsius": 160, "barrier_by_ωB97M-V_kJ_per_mol": 125.8, "log10_of_the_rate_per_second_in_pure_water": {"ωB97M-V": -2.2, "PBE0-D3(BJ)": -1.6, "r²SCAN-D4": -0.4, "LC-ωPBE-D3(BJ)": -2.0, "ωB97M-V in C-PCM": -3.5}}], "net_reaction": {"about": "That bond's reaction with the neutral reagent, between separate molecules in the continuum with no explicit water, each at 1 mol/L but for water, which is pure. Against eight measured equilibria, ωB97M-V's net reactions are 28 kJ/mol (109%) too favourable for the four in which HF replaces a borate's OH, and 6 (47%) off on average for the rest.", "smiles": "O + [SiH3]O[Si]([SiH3])(O[SiH3])O[SiH3] >> O[SiH3] + O[Si]([SiH3])(O[SiH3])O[SiH3]", "free_energy_at_25_C_kJ_per_mol": {"ωB97M-V": 8.2, "PBE0-D3(BJ)": 9.0, "r²SCAN-D4": 6.1, "LC-ωPBE-D3(BJ)": 11.7, "CCSD(T)": 10.2, "ωB97M-V in C-PCM": 8.4}, "energy_without_thermal_terms_by_ωB97M-V_kJ_per_mol": 21.7}, "other_saddles_or_held_points": {"about": "These are the structures' own B3LYP-D4 energies, with no thermal terms, above the reactants' complex. None is on the paths above.", "list": [{"between": ["intermediate 1", "an adduct"], "is_a_saddle": true, "energy_kJ_per_mol": 64.3, "changing_bonds_ang": ["O–H 1.25", "O–H 1.17"]}, {"between": ["intermediate 1", "an adduct"], "is_a_saddle": true, "energy_kJ_per_mol": 79.1, "changing_bonds_ang": ["O–H 1.15", "O–H 1.28", "O–H 1.65"]}, {"between": ["intermediate 1", "an adduct"], "is_a_saddle": true, "energy_kJ_per_mol": 83.6, "changing_bonds_ang": ["O–H 1.16", "O–H 1.27"]}, {"between": ["the reactants' complex", "an adduct"], "is_a_saddle": true, "energy_kJ_per_mol": 88.1, "changing_bonds_ang": ["O–H 1.20", "O–H 1.22", "O–H 1.60"]}, {"between": ["the reactants' complex", "an adduct"], "is_a_saddle": true, "energy_kJ_per_mol": 89.8, "changing_bonds_ang": ["O–H 1.17", "O–H 1.63", "O–H 1.25"]}]}, "starts_in_the_search": 10036, "series": ["Si(OSiH₃)₂R–OSiH₃, in which what changes is the group R on the centre", "Si(OSiH₃)₂(SiH₃)–OSiH₃ with each etchant"], "structures_ang": {"the separate cluster": ["Si -0.172 -2.527 1.183", "O -0.719 -0.987 0.946", "Si -0.663 0.333 -0.017", "Si -2.732 1.400 -0.045", "O -0.246 -0.140 -1.525", "Si 0.985 -0.308 -2.612", "O 0.492 1.341 0.549", "Si 1.853 1.470 1.474", "H -1.317 -3.462 1.093", "H 0.439 -2.609 2.529", "H 0.837 -2.865 0.150", "H -2.665 2.615 -0.897", "H -3.118 1.797 1.334", "H -3.767 0.484 -0.592", "H 2.266 0.104 -1.988", "H 0.702 0.543 -3.791", "H 1.062 -1.728 -3.026", "H 2.901 2.148 0.678", "H 2.318 0.120 1.874", "H 1.544 2.272 2.681"], "the reactants' complex": ["Si -1.834 1.930 -1.396", "O -1.228 0.812 -0.330", "Si -1.127 -0.801 -0.051", "Si -3.034 -1.935 -0.781", "O 0.211 -1.325 -0.842", "Si 1.199 -2.640 -1.059", "O -0.934 -1.002 1.546", "Si -0.215 -1.364 2.980", "O 2.718 0.483 1.195", "O 0.594 2.222 1.573", "O 1.607 3.418 -0.719", "O 2.168 0.829 -1.503", "H -3.205 1.528 -1.791", "H -1.857 3.236 -0.703", "H -0.966 1.997 -2.593", "H -4.232 -1.434 -0.060", "H -2.875 -3.387 -0.512", "H -3.225 -1.731 -2.240", "H 1.981 -2.409 -2.293", "H 0.371 -3.861 -1.192", "H 2.105 -2.770 0.105", "H -0.267 -0.173 3.858", "H -0.949 -2.486 3.608", "H 1.195 -1.757 2.745", "H 2.609 0.511 0.214", "H 2.612 -0.449 1.436", "H -0.141 1.767 1.126", "H 1.328 1.562 1.553", "H 0.963 4.003 -1.144", "H 1.898 1.766 -1.358", "H 1.192 3.139 0.133", "H 1.340 0.320 -1.502"], "saddle 1": ["Si -1.353 1.022 -2.504", "O -0.255 -0.058 -1.971", "Si 0.754 -0.148 -0.504", "Si 2.586 0.029 -1.973", "O 0.049 -1.649 -0.113", "Si -0.870 -2.595 -1.128", "O -0.057 1.187 0.168", "Si 0.482 2.590 0.849", "O 1.800 -0.181 0.969", "O -1.042 -1.563 2.385", "O 0.882 -0.455 3.318", "O -2.466 0.454 1.436", "H -0.795 2.399 -2.582", "H -1.774 0.621 -3.873", "H -2.573 1.074 -1.653", "H 2.510 -0.989 -3.060", "H 2.543 1.363 -2.642", "H 3.944 -0.095 -1.365", "H -2.210 -2.024 -1.397", "H -0.169 -2.901 -2.395", "H -1.064 -3.864 -0.379", "H 1.764 3.007 0.230", "H -0.549 3.626 0.600", "H 0.667 2.443 2.313", "H 2.569 -0.765 0.894", "H -0.614 -1.770 1.512", "H -1.703 -0.849 2.133", "H -0.141 -1.001 2.953", "H 0.669 0.413 3.700", "H 1.317 -0.279 2.391", "H -3.177 0.208 0.823", "H -1.725 0.750 0.863"], "intermediate 1": ["Si 1.085 3.049 1.754", "O 0.440 2.292 0.464", "Si -0.315 0.738 0.140", "Si 1.404 0.314 -1.404", "O -1.746 1.434 -0.390", "Si -2.211 2.997 -0.603", "O -1.088 -0.935 -0.179", "Si -2.454 -1.218 -1.054", "O 0.343 -2.840 0.604", "O 1.549 -3.866 -1.447", "O -0.195 0.305 1.778", "O 1.941 -1.467 2.128", "H 2.218 2.283 2.344", "H 0.092 3.295 2.835", "H 1.607 4.368 1.310", "H 2.726 0.276 -0.710", "H 1.494 1.421 -2.401", "H 1.305 -0.951 -2.190", "H -3.598 2.954 -1.131", "H -2.218 3.757 0.671", "H -1.353 3.700 -1.588", "H -3.689 -0.759 -0.372", "H -2.392 -0.611 -2.408", "H -2.549 -2.694 -1.221", "H 1.591 -3.196 -2.150", "H -0.283 -2.065 0.255", "H 0.815 -3.248 -0.200", "H 1.362 -0.671 2.118", "H -0.739 -0.465 2.003", "H 1.059 -4.609 -1.836", "H 1.043 -2.392 1.194", "H 2.758 -1.195 1.683"], "saddle 2": ["Si 1.082 3.115 1.781", "O 0.477 2.321 0.491", "Si -0.251 0.776 0.168", "Si 1.457 0.300 -1.366", "O -1.693 1.410 -0.388", "Si -2.231 2.944 -0.648", "O -1.056 -0.964 -0.171", "Si -2.465 -1.203 -1.006", "O 0.300 -2.838 0.551", "O 1.536 -3.889 -1.536", "O -0.170 0.316 1.793", "O 1.956 -1.508 2.157", "H 2.216 2.378 2.401", "H 0.057 3.352 2.833", "H 1.583 4.436 1.321", "H 2.775 0.259 -0.666", "H 1.550 1.397 -2.372", "H 1.334 -0.973 -2.130", "H -3.606 2.823 -1.189", "H -2.279 3.730 0.608", "H -1.386 3.655 -1.639", "H -3.656 -0.714 -0.271", "H -2.423 -0.589 -2.354", "H -2.597 -2.675 -1.172", "H 1.596 -3.211 -2.229", "H -0.362 -1.957 0.184", "H 0.770 -3.244 -0.239", "H 1.387 -0.708 2.148", "H -0.722 -0.451 2.007", "H 1.040 -4.617 -1.943", "H 1.001 -2.437 1.149", "H 2.781 -1.236 1.725"], "the products' complex": ["Si 0.244 -2.713 1.043", "O 0.251 -1.072 1.135", "Si 0.963 0.389 0.986", "Si 2.571 0.658 2.662", "O 1.626 0.479 -0.504", "Si 2.727 1.072 -1.572", "O -1.597 -0.018 -1.913", "Si -0.572 -0.965 -2.796", "O -3.219 -0.964 -0.062", "O -0.195 1.540 1.146", "O -2.576 0.503 2.141", "O -1.097 2.520 -1.130", "H 1.382 -3.189 0.221", "H -1.033 -3.150 0.434", "H 0.355 -3.271 2.412", "H 3.566 -0.445 2.592", "H 1.930 0.630 4.003", "H 3.287 1.951 2.505", "H 2.111 2.159 -2.367", "H 3.900 1.600 -0.833", "H 3.154 -0.026 -2.468", "H 0.157 -1.934 -1.945", "H 0.385 -0.052 -3.460", "H -1.318 -1.727 -3.832", "H -3.026 -1.890 0.151", "H -2.204 -0.422 -1.222", "H -1.741 0.943 1.857", "H -0.548 1.978 0.313", "H -3.013 -0.458 0.766", "H -3.200 1.225 2.309", "H -1.341 1.637 -1.507", "H -1.929 3.012 -1.064"]}, "run_times": ["search by a learned potential (OrbMol-v2) plus a model of solvation (32 atoms): 1,104 s on 32 vCPUs (Intel Xeon).", "convergence of saddles, with the descents to their ends, by B3LYP-D4 in C-PCM water, in PySCF, 9 runs (32 atoms): 351 to 2,471 s each on 16 vCPUs (AMD EPYC).", "relaxation of the lowest candidates by B3LYP-D4 in C-PCM water, in PySCF, 3 runs (32 atoms): 565 to 903 s each on 16 vCPUs (AMD EPYC).", "vibrations by B3LYP-D4 in C-PCM water, in PySCF, 5 runs (32 atoms): 949 to 1,307 s each on 32 vCPUs (AMD EPYC, Intel Xeon).", "def2-TZVPD single points in PySCF, in four functionals in SMD water, and in ωB97M-V also in C-PCM and a vacuum, 10 runs (32 atoms): 604 to 926 s each on 8 vCPUs (AMD EPYC, Intel Xeon).", "search by a learned potential (OrbMol-v2) plus a model of solvation, 3 runs (12 to 20 atoms): 186 to 287 s each on 16 vCPUs (AMD EPYC, Intel Xeon).", "relaxation of the lowest candidates by B3LYP-D4 in C-PCM water, in PySCF, 2 runs (17 to 20 atoms): 199 to 324 s each on 8 vCPUs (AMD EPYC).", "vibrations by B3LYP-D4 in C-PCM water, in PySCF, 2 runs (17 to 20 atoms): 204 to 345 s each on 16 vCPUs (AMD EPYC).", "relaxation of the lowest candidates by B3LYP-D4 in C-PCM water, in PySCF, 3 runs (3 to 12 atoms): 17 to 133 s each on 4 vCPUs (AMD EPYC).", "vibrations by B3LYP-D4 in C-PCM water, in PySCF, 3 runs (3 to 12 atoms): 7 to 235 s each on 4 vCPUs (AMD EPYC, Intel Xeon).", "search by a learned potential (OrbMol-v2) plus a model of solvation, 2 runs (3 to 6 atoms): 10 to 18 s each on 4 vCPUs (AMD EPYC).", "def2-TZVPD single points in PySCF, in four functionals in SMD water, and in ωB97M-V also in C-PCM and a vacuum, 5 runs (3 to 20 atoms): 18 to 338 s each on 4 vCPUs (AMD EPYC)."]}